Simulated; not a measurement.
{"fragment": "CH2N", "formula": "CH2N", "face": "θ-CuAl₂(001)", "about": "Part of a network of reactions for the thermal atomic layer deposition of CuAl2 on itself. The slab was cut from the crystal at rev-vdW-DF2's lattice (a = 6.044, c = 4.870 Å), and is 7.1 Å thick, with its lowest 55% of atoms held and Al outermost. In rev-vdW-DF2 it had the lowest surface energy of 29 endings of 9 low-index faces that aren't polar, each in its smallest cell, at chemical potentials midway between those of the film's equilibria with its two neighbouring solids. In rev-vdW-DF2's tests of this slab with Cl, CO and an adatom, a finer k-mesh than the energies' moved an energy of adsorption by up to 0.07 eV (5.8%), a wider cell (where the site was the same) by 0.02 eV (1.8%), and more held layers by 0.10 eV (8.0%), where the percentages are of those energies' mean size. The film is taken to be this form of the crystal, though it may grow in another, or be amorphous.", "method": "Plane-wave PAW DFT. rev-vdW-DF2 made the structures and vibrations, from starts that learned potentials proposed, and r²SCAN+rVV10, optB88-vdW and RPBE are single points on those structures. optB88-vdW is close kin to rev-vdW-DF2, so their agreement shows little, and RPBE has no dispersion, so it binds large fragments too weakly. A star marks what is adsorbed. Each fragment is alone in its cell on a clean face, where a film that grows is crowded and rough. Energies are electronic, with no zero-point energy unless they say so. The slab is Al64Cu24, with its lowest 48 atoms held, in a cell of 1.46 nm² by 22.5 Å, with a dipole correction. Its k-mesh is 3×3 for structures and 3×3 for energies, which are extrapolated from a Gaussian smearing of 0.2 eV. Each energy had a search for lower electronic states. rev-vdW-DF2's also tested for a magnet, and the other methods have spin only where it found one. Free molecules and solids were relaxed in rev-vdW-DF2 too, in cells and meshes of their own, and each method has one cutoff for them and the slab. Atoms count as bonded within 1.22 times the sum of their covalent radii plus 0.1 Å, and hollows of different stacking aren't told apart. Wavenumbers are with the slab held still, so by the reduced mass the stretch of a bond to one of its atoms is too low, by up to about half where that atom is much the lighter.", "search": "The learned potential PET-MAD relaxed 40 starts, which were made by docking it at random sites. It then tried 16 changes to the lowest. Another learned potential relaxed 96 more starts. DFT relaxed 4 of the proposed structures.", "known_errors": ["Against 9 binding energies of H, O and small molecules on Ru, Rh and Ir, derived from measurements, the mean absolute error was 0.33 eV (29% of the mean size) in rev-vdW-DF2, 0.49 (43%) in r²SCAN+rVV10, 0.33 (29%) in optB88-vdW and 0.29 (25%) in RPBE. In rev-vdW-DF2, all of them were too strong. RPBE's error is mostly that of NH₃ and two alkanes, which it binds too weakly or not at all. In rev-vdW-DF2, 7 differences between them of over 0.2 eV (0.61 on average) were 25% off, and 100% had the right sign. So rev-vdW-DF2 missed our pass mark (0.2 eV and 25%, with differences under 50% off and 85% right in sign). Trends between faces are barely tested. No measured case had a halogen, a precursor or a large ligand, or was on Mo or a compound.", "A random 75 early fragments were searched again, about three times as hard and from another seed. In rev-vdW-DF2 that found a state over 0.1 eV lower (3% of a mean formation energy) in 6 of them, by at most 0.8 eV. The larger ones among them had had about 50 to 65 starts on PET-MAD, where later ones have 112."], "formation_energy_eV": {"reaction": "CH4(g) + NH3(g) → CH2N* + 2.5 H2(g)", "rev-vdW-DF2": 0.51, "r²SCAN+rVV10": 0.64, "optB88-vdW": 0.35, "RPBE": 1.15, "range": "0.80 eV, 121% of their mean size (0.29 eV without RPBE)", "signs": "agree"}, "in_rev-vdW-DF2": {"bonded": "C to 1 Al; N to 2 Al", "bonds_to_the_slab_Å": {"C1–Al(s)": [2.05], "N4–Al(s)": [1.85, 1.85]}, "own_bonds_Å": {"C1–H2": 1.1, "C1–H3": 1.1, "C1–N4": 1.47}, "bader_charge_e": -2.07, "bader_charges_e": {"C1": -0.28, "H2": -0.01, "H3": -0.0, "N4": -1.78}, "work_function_eV": {"clean": 4.06, "with_it": 4.12}, "largest_move_of_a_slab_atom_Å": 0.38, "poses_and_their_eV_above_it_on_the_structures_mesh": [["C to 1 Al; N to 2 Al", 0.0], ["C to 1 Al; N to 3 Al", 0.13], ["C to 1 Al; N to 3 Al", 0.23]], "structure_Å": "C1 0.00 0.00 1.92; H2 0.54 -0.72 2.55; H3 -0.72 0.54 2.55; N4 0.90 0.90 1.19; Al(s) -0.93 -0.93 0.35; Al(s) 2.12 0.07 0.06; Al(s) 0.07 2.12 0.06"}, "run_times": ["a search for a fragment's poses with the learned potential PET-MAD (92 atoms): 264 s on 16 vCPUs (AMD EPYC).", "relaxations with a learned potential, and not DFT (92 atoms): 8 s on one shared H100.", "rev-vdW-DF2 relaxation of a slab, 5 runs (88 to 92 atoms): 45 to 184 s each on 16 vCPUs (AMD EPYC).", "rev-vdW-DF2 single point on a slab, with a search for lower electronic states, 3 runs (88 to 92 atoms): 23 to 368 s each on 16 vCPUs (AMD EPYC).", "r²SCAN+rVV10 single point on a slab, with a search for lower electronic states, 2 runs (88 to 92 atoms): 96 to 366 s each on 16 vCPUs (AMD EPYC).", "optB88-vdW single point on a slab, with a search for lower electronic states, 2 runs (88 to 92 atoms): 29 to 47 s each on 16 vCPUs (AMD EPYC).", "RPBE single point on a slab, with a search for lower electronic states, 2 runs (88 to 92 atoms): 28 to 48 s each on 16 vCPUs (AMD EPYC).", "rev-vdW-DF2 force constants of an adsorbate by finite differences in the DFT code (92 atoms): 655 s on 16 vCPUs (AMD EPYC)."]}